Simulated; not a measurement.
{"formula": "TiCuZn", "space_group": "P-6m2", "property": "Bader charges", "method": {"name": "r²SCAN, with Bader's analysis of the density", "program": "our DFT code", "known_error": "In our tests on over 100 crystals, our DFT code's and VASP's mean charges of an element differed by 0.01 e in the median, and by about 0.3 e at most, in perchlorates, where our DFT code's match a calculation with all the electrons."}, "notes": ["A Bader charge is not an oxidation state: in a salt it's usually smaller, and in an alloy it also counts how the atoms share the space.", "Our own script averages the atoms' charges, and gives any maximum of the density on a bond between two like atoms of a non-metal or metalloid to those atoms.", "Electrons between the atoms, as in an electride, count as an atom's unless the density has a maximum there."], "structure": {"cell": {"a": 4.269, "c": 2.619}, "sites": [["Ti", "1a", 0, 0, 0], ["Cu", "1d", "1/3", "2/3", 0.5], ["Zn", "1f", "2/3", "1/3", 0.5]], "relaxed_in": "r²SCAN", "starting_structure": "a calculated one from the Alexandria database"}, "values": {"mean_charges_e": {"Ti": 1.12, "Cu": -0.66, "Zn": -0.46}, "mean_basin_volumes_Å3": {"Ti": 11.2, "Cu": 15.1, "Zn": 15.1}}, "ground_state": {"method": "r²SCAN", "program": "our DFT code", "energy_above_hull_meV_per_atom": 53, "magnetic_order": "none"}, "run_times": {"this_property": ["Our DFT code, r²SCAN single point with Bader charges (3 atoms, 6,400 k-points): 23 s on 4 vCPUs (AMD EPYC)."]}}